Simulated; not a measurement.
{"reaction": "[Co(H₃SiO₄)(H₂O)₅]²⁺ + e⁻ ⇌ [Co(H₃SiO₄)(H₂O)₅]⁺", "what": "Reduction of Co(III) with 1 × silicate, at a net charge of +2, to Co(II), with no proton", "ligand": {"name": "silicate", "as_a_neutral_molecule": "H₄SiO₄", "SMILES_without_its_movable_protons,_and_with_its_donors_numbered": "[O-:1][Si]([O-:2])([O-:3])[O-:4]"}, "about": "An equilibrium in water at 25 °C and infinite dilution, of the sort that decides what wet etches, cleans and polishes dissolve and keep in solution. A complex here has one central atom, and is given in its lowest form found, with whatever number of bound waters that has. Ions and ligands are crossed to fill series, so many of these species would really precipitate, polymerise or react further, or form too slowly to be seen, and none of that is considered.", "series": ["Reduction of M(III) with 1 × silicate, at a net charge of +2, to M(II), with no proton", "Reduction of Co(III) with 1 × L, at a net charge of +2, to Co(II), with no proton", "Reduction of Co(III) with n × silicate, at a net charge of +3 − n, to Co(II), with no proton", "Reduction of Co(III) with 1 × silicate, at a net charge of q, to Co(II), with no proton"], "method": {"solvent": "There are two models of the water, both inside a continuum. The fuller one gives each solute 12 explicit outer waters, beyond any that are bound to its centre. The other has no outer waters. The continuum has no hydrogen bonds, and hydrates small or highly charged ions too weakly, so without outer waters a reaction that neutralises charge is often too favourable by many powers of ten.", "structures": "The learned potential OrbMol-v2, with a cheap continuum and corrections from DFT, searched the number of bound waters, the donors, the protons' places, the shape and the conformation. The lowest forms were then relaxed in B3LYP-D4 by PySCF, in C-PCM water with SMD's radii, with def2-SVP on H to F, def2-TZVP on heavier atoms (less the main groups' f functions), and diffuse functions on N, chalcogens and halogens. They were ranked by their free energy in ωB97M-V, the main method, less 8 kJ/mol for each bound water, which is our estimate of its gain from outer waters. The lowest was given outer waters, as were any close second and any likely form with one or two more bound waters, which may last only among outer ones. The lowest of those was then taken, by that method and the potential's vibrations, or by DFT's own where those were in doubt. It's used in every method. The model with no outer waters uses the form from which that cluster was begun, which needn't be its own lowest. Except under its clusters, a species is described below as it is with no outer waters.", "outer_waters": "The learned potential searched about 250 arrangements of the outer waters on that form, and B3LYP-D4 relaxed the whole of the likeliest cluster in which the solute keeps its protons and ligands. Its vibrations are from one-sided differences of DFT's forces, less the potential's estimate of their anharmonic error. A solute X has the chemical potential of X(H₂O)₁₂, less that of (H₂O)₁₂ at a twelfth of the liquid's concentration. One minimum so stands for the liquid's many arrangements. Bound waters may come off as it relaxes, which leaves more than 12 outer ones, and those further ones are subtracted at water's own chemical potential. The solute's conformation isn't searched again among the waters, so it may keep an inner hydrogen bond that they would really open. A free ligand, or an ion with only water's ligands, usually has the mean of two or three independent searches. Any CCSD(T) value with outer waters is ωB97M-V's, plus what CCSD(T) changes in the reaction without them, in which each proton is for this counted as H₃O⁺ less H₂O. There is none if a species has another form among the waters.", "free_energies": "All methods share the terms for nuclear motion: a rigid rotor with B3LYP-D4's unscaled harmonic vibrations, from differences of its forces, with Grimme's free-rotor entropy for modes under about 100 cm⁻¹. Small imaginary wavenumbers, which waters' nearly free turns often give, count as real. The terms include the spin's multiplicity and the symmetry number, which for a complex and its clusters is that of its donors on the nearest ideal polyhedron, halved if it's chiral and its ligand isn't. A linear complex has the whole molecule's, if that is larger. Other forms, conformers and orbital degeneracy aren't counted. Solutes are at 1 mol/L, and water is the pure liquid.", "stand_ins": "So it searched again, with a closed-shell element standing in for the centre, for the forms of [Co(H₃SiO₄)(H₂O)₅]²⁺. DFT relaxed both results with the real element, and the second was taken if it was clearly lower or a new form.", "energies": "Final energies are single points by PySCF, in the def2-TZVPD basis with density fitting, in SMD's continuum of water at 25 °C, with SMD18's radii for Br and I and at least 2 Å for each metal. Elements past Kr have def2's scalar-relativistic core potentials, and there is no other relativity, no spin–orbit coupling and no counterpoise correction. The second continuum is C-PCM, with 1.2 times the van der Waals radii (1.32 Å for H, and at least 2.4 Å for metals) and no surface tensions. The values in a vacuum are on the same structures. There most ions with two or more negative charges don't bind their last electrons, which only the basis holds in. Open shells are unrestricted. Several fillings of the centre's open shell were tried where its levels lie close. ", "water": "With outer waters, a water molecule's chemical potential is the step from (H₂O)₁₂ to (H₂O)₁₃, by the means of about 16 searches of each. Without them, it's that of one molecule in the continuum, at 55.34 mol/L.", "protons": "With outer waters, the proton's chemical potential is calculated, as the step from (H₂O)₁₂ to H⁺(H₂O)₁₂. Without them it isn't calculated: its hydration free energy is −1112.5 kJ/mol, which Tissandier and colleagues derived from measurements (as given by Kelly, Cramer and Truhlar, J. Phys. Chem. B 111, 408).", "electrons": "The electron is at the standard hydrogen electrode, with H₂ gas at 1 bar calculated in the same method.", "properties": "Charges, spins and Wiberg's bond orders are of ωB97M-V's orbitals in SMD, in intrinsic atomic orbitals that are built on the free atoms' Hartree–Fock orbitals. The frontier levels are that calculation's too, where the lowest empty one is often a diffuse state, and the dipole is about the centre of mass.", "tests": "Of 464 species that were searched again with twice the starts, 13 came out over 14 kJ/mol lower with outer waters, which is 2.5 powers of ten in a constant, and 13 as much higher. The largest fall was 25 kJ/mol. Of 925 searches of outer waters on ions that had several, 1 ended over 25 kJ/mol above their middle one, or the lower of two. Such a stray is left out, but wouldn't be noticed in a complex with a ligand, which nearly always has only one. In 189 reactions with no outer waters, ωB97M-V/def2-QZVPPD was 2.9 kJ/mol from the main method on average (4.2% of their free energies' mean size). In 189 reactions with no outer waters, ωB97M-V by Psi4 was 0.9 kJ/mol from the main method on average (1.3% of their free energies' mean size).", "runs": "The runs below include those on rival forms, whose warnings needn't apply to the forms that are used."}, "results": [{"model": "with 12 outer waters", "equation": "[Co(H₃SiO₄)(H₂O)₅]²⁺ + e⁻ ⇌ [Co(H₃SiO₄)(H₂O)₅]⁺", "known_error": "Against 76 potentials that were measured, or follow from measured constants, ωB97M-V's values with 12 outer waters were 0.20 V off on average (34% of their mean size), with a mean error of +0.12. The other methods' average misses were: PBE0-D3(BJ) 0.19, r²SCAN-D4 0.31, CCSD(T) 0.08 (on 12). Between like-charged cases that differ only in the ion or the ligand, the 104 changes were off by 35% of their measured mean size, and 96% of the 83 of 0.2 V or more had the right sign. Within one oxidation state, the 46 changes were off by 14% of their measured mean size, and 100% of the 35 of 0.2 V or more had the right sign. The check of ωB97M-V, whose marks were 0.3 V, 50% and 85%, was passed. For the 13 with this case's charges, the mean error was +0.08, with a standard deviation of 0.17. For the 7 with this ion, the mean error was +0.07, with a standard deviation of 0.13. Too few have this ligand to give an error for those.", "scatter": "Independent searches of one solute's outer waters scatter by about 6 kJ/mol, which here is a standard deviation of about 0.08 in the value.", "standard potential against the hydrogen electrode, in V": {"ωB97M-V": 1.69, "PBE0-D3(BJ)": 1.92, "r²SCAN-D4": 1.0}, "agreement": "The 3 methods agree in sign, and span 0.92, or 54% of ωB97M-V's value. They share the structures and the model of the water, whose errors aren't in that spread."}, {"model": "with no outer waters", "equation": "[Co(H₃SiO₄)(H₂O)₅]²⁺ + e⁻ ⇌ [Co(H₃SiO₄)(H₂O)₅]⁺", "known_error": "Against 76 potentials that were measured, or follow from measured constants, ωB97M-V's values with no outer waters were 0.47 V off on average (83% of their mean size), with a mean error of +0.43. The other methods' average misses were: PBE0-D3(BJ) 0.36, r²SCAN-D4 0.27, LC-ωPBE-D3(BJ) 0.44, CCSD(T) 0.29 (on 12). Between like-charged cases that differ only in the ion or the ligand, the 104 changes were off by 29% of their measured mean size, and 99% of the 83 of 0.2 V or more had the right sign. Within one oxidation state, the 46 changes were off by 18% of their measured mean size, and 100% of the 35 of 0.2 V or more had the right sign. The check of ωB97M-V, whose marks were 0.3 V, 50% and 85%, was missed. For the 13 with this case's charges, the mean error was +0.54, with a standard deviation of 0.17. For the 7 with this ion, the mean error was +0.54, with a standard deviation of 0.31. Too few have this ligand to give an error for those.", "standard potential against the hydrogen electrode, in V": {"ωB97M-V": 2.25, "PBE0-D3(BJ)": 2.23, "r²SCAN-D4": 1.39, "LC-ωPBE-D3(BJ)": 2.07}, "agreement": "The 4 methods agree in sign, and span 0.86, or 38% of ωB97M-V's value. They share the structures and the model of the water, whose errors aren't in that spread.", "in_another_continuum": {"ωB97M-V in C-PCM": 2.54}}], "free_energy's_parts_kJ_per_mol, with H₂ as the reductant": {"ωB97M-V energy in a vacuum": 391.1, "ωB97M-V SMD solvation": 561.7, "the protons' cited hydration": -1112.5, "B3LYP-D4 nuclear motion, with spin and symmetry": -57.2, "total with no outer waters": -217.0, "ωB97M-V change to the model with outer waters": 54.2, "total with 12 outer waters": -162.7}, "species": [{"species": "[Co(H₃SiO₄)(H₂O)₅]²⁺", "spin": "singlet", "spins_tried": ["singlet", "quintet"], "coordination_number": 6, "shape": "octahedral", "opposite_each_other": ["H₂O and H₂O", "H₂O and H₂O", "H₂O and O of H₃SiO₄"], "bonds_to_the_centre": [{"donor": "O of H₃SiO₄", "B3LYP-D4_lengths_Å": [1.858], "ωB97M-V_bond_orders": [0.49]}, {"donor": "H₂O", "B3LYP-D4_lengths_Å": [1.921, 1.922, 1.924, 1.926, 1.954], "ωB97M-V_bond_orders": [0.36, 0.36, 0.34, 0.35, 0.28]}], "ωB97M-V_charges_e": {"Co": 1.51, "H₃SiO₄": -0.48, "H₂O, on average": 0.19}, "the_ligands'_movable_protons_are_on": {"O": 3}, "most_positive_proton": {"on": "O", "ωB97M-V_charge_e": 0.453, "B3LYP-D4_bond_length_Å": 0.975}, "ωB97M-V_levels_eV": {"highest filled": -11.397, "lowest empty": -0.982}, "ωB97M-V_dipole_D": 10.07, "ωB97M-V_SMD_solvation_energy_kJ_per_mol": -911.4, "B3LYP-D4_zero_point_energy_kJ_per_mol": 472.2, "symmetry_number": 4, "searched": {"relaxations by the learned potential": 1540, "constitutions ranked by DFT": 69, "forms that DFT began to relax": 19}, "other_forms": [{"form": "[Co(H₃SiO₄)(H₂O)₅]²⁺", "spin": "quintet", "shape": "octahedral", "donors": {"O of H₃SiO₄": 1, "H₂O": 5}, "the_ligands'_movable_protons_are_on": {"O": 3}, "free_energy_above_it_with_no_outer_waters_kJ_per_mol": {"ωB97M-V": 7.7, "PBE0-D3(BJ)": -29.1, "r²SCAN-D4": -0.1, "LC-ωPBE-D3(BJ)": 3.3}}], "B3LYP-D4_harmonic_wavenumbers_cm⁻¹": "57 87 118 138 164 173 195 197 205 215 230 234 241 260 270 273 284 300 309 339 350 388 397 407 420 430 436 463 500 502 551 634 669 694 760 774 783 794 805 812 814 834 867 870 931 1012 1015 1039 1576 1596 1608 1610 1621 3218 3245 3678 3686 3709 3735 3739 3751 3761 3776 3792 3797 3802", "B3LYP-D4_atoms_Å": "Co 0.000 0.000 0.000; O 0.293 0.973 1.556; Si 0.792 0.384 2.963; O -0.313 -0.780 3.369; O 2.269 -0.297 2.683; O 0.979 1.502 4.131; O -1.091 -1.317 0.877; O 1.073 1.302 -0.930; O -1.566 1.085 -0.267; O 1.559 -1.098 0.229; O -0.375 -0.873 -1.708; H -0.169 -1.385 4.114; H 2.733 -0.815 3.359; H 0.199 1.910 4.537; H -0.959 -1.282 1.866; H -2.037 -1.137 0.722; H 1.915 0.925 -1.247; H 1.320 1.991 -0.284; H -1.549 1.821 0.373; H -1.602 1.490 -1.154; H 2.021 -0.936 1.097; H 1.357 -2.050 0.194; H -0.650 -1.803 -1.614; H 0.386 -0.885 -2.318", "forms_compared_with_outer_waters": {"about": "Each is from its own search, and as DFT left it. Their free energies are by ωB97M-V and the learned potential's vibrations, and are unsure by about 10 kJ/mol. ", "forms": [{"form": "[Co(H₃SiO₄)(H₂O)₅]²⁺", "spin": "singlet", "shape": "octahedral", "donors": {"O of H₃SiO₄": 1, "H₂O": 5}, "the_ligands'_movable_protons_are_on": {"O": 3}, "free_energy_kJ_per_mol": 0}, {"form": "[Co(H₃SiO₄)(H₂O)₅]²⁺", "spin": "quintet", "shape": "octahedral", "donors": {"O of H₃SiO₄": 1, "H₂O": 5}, "the_ligands'_movable_protons_are_on": {"O": 3}, "free_energy_kJ_per_mol": 25}]}, "its_clusters_with_outer_waters": [{"hydrogen_bonds_given_to_the_outer_waters": 11, "hydrogen_bonds_taken_from_them": 3, "ωB97M-V_charge_on_them_e": 0.83, "B3LYP-D4_bonds_to_the_centre_Å": {"O of H₃SiO₄": [1.855], "H₂O": [1.922, 1.936, 1.936, 1.938, 1.955]}, "ωB97M-V_chemical_potential_less_that_with_no_outer_waters_kJ_per_mol": -67.0}], "the_first_cluster's_B3LYP-D4_atoms_Å": "Co 0.000 0.000 0.000; O 0.415 0.689 1.671; Si 0.679 -0.128 3.026; O -0.673 -1.016 3.327; O 1.907 -1.217 2.873; O 1.058 0.942 4.213; O -1.441 -1.073 0.720; O 1.463 1.037 -0.729; O -1.183 1.492 -0.259; O 1.185 -1.520 0.209; O -0.507 -0.687 -1.758; H -0.654 -1.770 3.974; H 2.814 -0.851 2.661; H 0.444 1.729 4.254; H -1.329 -1.165 1.702; H -2.332 -0.636 0.580; H 2.305 0.496 -0.751; H 1.676 1.804 -0.117; H -0.954 2.255 0.345; H -1.198 1.858 -1.200; H 1.503 -1.656 1.134; H 0.741 -2.350 -0.108; H -0.609 -1.663 -1.679; H 0.172 -0.563 -2.490; O -1.307 2.542 -2.661; H -1.830 1.994 -3.267; H -0.386 2.515 -3.013; O 1.345 2.233 -3.237; H 1.999 2.924 -3.418; H 1.500 1.936 -2.312; O 1.236 -0.454 -3.738; H 1.367 0.520 -3.798; H 0.830 -0.712 -4.580; O 3.715 -0.374 -0.634; H 4.384 -0.297 -1.333; H 3.380 -1.285 -0.686; O -0.653 2.999 4.048; H -0.431 3.801 4.544; H -0.630 3.264 3.098; O 2.100 3.137 0.783; H 2.657 3.798 0.345; H 2.564 2.896 1.627; O -0.526 3.559 1.323; H 0.447 3.557 1.134; H -0.854 4.421 1.024; O -0.232 -3.373 -1.092; H 0.220 -3.989 -1.689; H -0.927 -3.892 -0.657; O 4.236 -0.119 2.145; H 4.148 -0.129 1.168; H 4.055 0.807 2.419; O -0.596 -3.018 5.112; H -1.467 -3.391 5.322; H -0.072 -3.776 4.805; O 3.257 2.317 3.105; H 3.731 2.943 3.673; H 2.543 1.928 3.660; O -3.663 0.316 0.334; H -3.066 1.015 -0.002; H -4.203 0.051 -0.428"}, {"species": "[Co(H₃SiO₄)(H₂O)₅]⁺", "spin": "quartet", "spins_tried": ["quartet"], "ωB97M-V_⟨S²⟩": 3.754, "coordination_number": 6, "shape": "octahedral", "opposite_each_other": ["H₂O and H₂O", "H₂O and H₂O", "H₂O and O of H₃SiO₄"], "bonds_to_the_centre": [{"donor": "O of H₃SiO₄", "B3LYP-D4_lengths_Å": [2.004], "ωB97M-V_bond_orders": [0.25]}, {"donor": "H₂O", "B3LYP-D4_lengths_Å": [2.142, 2.159, 2.16, 2.166, 2.166], "ωB97M-V_bond_orders": [0.15, 0.14, 0.14, 0.15, 0.15]}], "ωB97M-V_charges_e": {"Co": 1.42, "H₃SiO₄": -0.74, "H₂O, on average": 0.06}, "ωB97M-V_spin_on_the_centre": 2.79, "the_ligands'_movable_protons_are_on": {"O": 3}, "most_positive_proton": {"on": "O", "ωB97M-V_charge_e": 0.434, "B3LYP-D4_bond_length_Å": 0.971}, "ωB97M-V_levels_eV": {"highest filled": -9.91, "lowest empty": 0.399}, "ωB97M-V_dipole_D": 11.09, "ωB97M-V_SMD_solvation_energy_kJ_per_mol": -349.7, "B3LYP-D4_zero_point_energy_kJ_per_mol": 448.2, "symmetry_number": 4, "searched": {"relaxations by the learned potential": 880, "constitutions ranked by DFT": 64, "forms that DFT began to relax": 19}, "other_forms": [{"form": "[Co(H₃SiO₄)(H₂O)₄]⁺", "spin": "quartet", "shape": "trigonal bipyramidal", "donors": {"O of H₃SiO₄": 1, "H₂O": 4}, "the_ligands'_movable_protons_are_on": {"O": 3}, "free_energy_above_it_with_no_outer_waters_kJ_per_mol": {"ωB97M-V": 16.1, "PBE0-D3(BJ)": 12.0, "r²SCAN-D4": 18.2, "LC-ωPBE-D3(BJ)": 10.9}}], "B3LYP-D4_harmonic_wavenumbers_cm⁻¹": "38 53 72 85 100 108 118 124 126 131 136 144 158 175 186 208 223 231 260 268 286 295 306 316 321 323 365 378 380 393 397 401 413 455 517 534 538 546 561 742 758 786 802 826 863 893 910 1034 1575 1583 1585 1600 1605 3444 3500 3751 3753 3754 3800 3800 3803 3805 3810 3828 3829 3830", "B3LYP-D4_atoms_Å": "Co 0.000 0.000 0.000; O 0.543 -1.826 -0.621; Si 0.358 -3.158 0.214; O 0.741 -4.548 -0.582; O 1.249 -2.996 1.610; O -1.197 -3.405 0.756; O -0.673 1.953 0.567; O -0.863 0.466 -1.924; O -1.875 -0.678 0.846; O 1.859 0.897 -0.636; O 0.879 -0.300 1.957; H 1.523 -4.546 -1.153; H 1.175 -3.676 2.296; H -1.812 -3.871 0.170; H -0.865 2.073 1.511; H -0.078 2.682 0.330; H -0.316 0.196 -2.679; H -1.059 1.405 -2.071; H -1.868 -1.661 0.879; H -2.649 -0.440 0.312; H 1.824 1.297 -1.520; H 2.593 0.263 -0.673; H 1.109 -1.254 2.049; H 0.264 -0.112 2.684", "its_clusters_with_outer_waters": [{"hydrogen_bonds_given_to_the_outer_waters": 10, "hydrogen_bonds_taken_from_them": 5, "ωB97M-V_charge_on_them_e": 0.38, "B3LYP-D4_bonds_to_the_centre_Å": {"O of H₃SiO₄": [2.032], "H₂O": [2.14, 2.144, 2.153, 2.195, 2.199]}, "ωB97M-V_chemical_potential_less_that_with_no_outer_waters_kJ_per_mol": -19.8}], "the_first_cluster's_B3LYP-D4_atoms_Å": "Co 0.000 0.000 0.000; O 0.366 -1.943 -0.469; Si 0.200 -3.182 0.524; O 0.428 -4.625 -0.234; O 1.279 -3.054 1.754; O -1.312 -3.181 1.241; O -0.408 2.058 0.420; O -0.968 0.245 -1.959; O -1.947 -0.454 0.906; O 1.908 0.500 -0.865; O 0.937 -0.258 1.911; H -0.065 -4.730 -1.081; H 1.103 -3.483 2.634; H -2.049 -3.378 0.597; H -1.001 2.150 1.200; H 0.408 2.595 0.608; H -0.538 -0.355 -2.608; H -0.915 1.175 -2.289; H -1.850 -1.365 1.257; H -2.619 -0.538 0.185; H 1.965 1.332 -1.397; H 2.213 -0.214 -1.446; H 1.265 -1.181 1.973; H 0.360 -0.145 2.714; O 0.109 -2.050 -3.040; H 0.303 -2.066 -2.045; H 0.970 -2.095 -3.482; O -1.124 -4.452 -2.536; H -0.704 -3.644 -2.922; H -1.214 -5.089 -3.260; O -1.630 -2.643 3.903; H -1.643 -2.875 2.943; H -2.486 -2.922 4.260; O -0.636 -0.043 4.109; H -1.287 0.605 3.770; H -1.089 -0.916 4.079; O -0.773 2.924 -2.199; H -0.854 2.854 -1.224; H -1.431 3.593 -2.505; O 1.830 3.549 0.628; H 2.543 3.091 1.098; H 2.043 3.440 -0.327; O -3.086 -3.546 -0.753; H -3.262 -2.620 -1.029; H -2.507 -3.912 -1.459; O 0.697 -4.085 4.177; H 1.276 -3.732 4.869; H -0.156 -3.598 4.276; O 1.921 2.932 -2.073; H 0.964 3.052 -2.300; H 2.433 3.203 -2.849; O -2.180 1.704 2.521; H -3.045 2.128 2.622; H -2.331 0.889 1.985; O -3.399 -0.816 -1.352; H -2.619 -0.379 -1.773; H -4.182 -0.320 -1.634; O -2.555 4.784 -3.160; H -2.622 5.576 -2.602; H -3.465 4.453 -3.221"}], "run_times": ["a search by a learned potential (OrbMol-v2, with a cheap continuum), with single points by B3LYP-D4 in C-PCM water in PySCF, 4 runs (24 to 27 atoms): 348 to 708 s each on 16 vCPUs (AMD EPYC).", "relaxation of the likeliest forms by B3LYP-D4 in C-PCM water, in PySCF, 2 runs (24 atoms): 575 to 1,709 s each on 8 vCPUs (Intel Xeon).", "a search by a learned potential (OrbMol-v2, with a cheap continuum), with single points and forces by B3LYP-D4 in C-PCM water in PySCF, 6 runs (24 to 27 atoms): 312 to 1,076 s each on 16 vCPUs (AMD EPYC, Intel Xeon).", "a search by a learned potential (OrbMol-v2, with a cheap continuum and a closed-shell stand-in for the centre), with single points and forces by B3LYP-D4 in C-PCM water in PySCF (24 atoms): 508 s on 16 vCPUs (AMD EPYC).", "relaxation of the likeliest forms by B3LYP-D4 in C-PCM water, in PySCF, 4 runs (24 atoms): 244 to 3,028 s each on 16 vCPUs (AMD EPYC, Intel Xeon).", "a search by a learned potential (OrbMol-v2, with a cheap continuum), with single points by B3LYP-D4 in C-PCM water in PySCF (3 atoms): 18 s on 8 vCPUs (AMD EPYC).", "relaxation of the likeliest forms by B3LYP-D4 in C-PCM water, in PySCF (3 atoms): 17 s on 4 vCPUs (AMD EPYC).", "vibrations by B3LYP-D4 in C-PCM water, in PySCF, 2 runs (2 to 3 atoms): 5 to 7 s each on 4 vCPUs (AMD EPYC).", "def2-TZVPD single points in PySCF, in four functionals in SMD water, and in ωB97M-V also in C-PCM and a vacuum, 14 runs (2 to 24 atoms): 5 to 1,760 s each on 4 vCPUs (AMD EPYC, Intel Xeon).", "vibrations by B3LYP-D4 in C-PCM water, in PySCF, 4 runs (21 to 24 atoms): 754 to 1,294 s each on 16 vCPUs (AMD EPYC).", "a search of outer waters by a learned potential (OrbMol-v2, with a cheap continuum), 3 runs (60 atoms): 911 to 1,167 s each on 32 vCPUs (AMD EPYC).", "relaxation with outer waters by B3LYP-D4 in C-PCM water, in PySCF, 3 runs (60 atoms): 1,423 to 4,529 s each on 32 vCPUs (AMD EPYC).", "def2-TZVPD single points in PySCF, in three functionals in SMD water, 3 runs (60 atoms): 1,259 to 1,950 s each on 32 vCPUs (AMD EPYC, Intel Xeon).", "vibrations with outer waters by B3LYP-D4 in C-PCM water, in PySCF, 8 runs (60 atoms): 1,822 to 3,533 s each on 32 vCPUs (AMD EPYC, Intel Xeon).", "relaxation by B3LYP-D4 in C-PCM water, in PySCF (2 atoms): 17 s on 4 vCPUs (AMD EPYC)."]}